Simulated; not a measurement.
{"formula": "Li2Mn(AsO4)(CO3)", "space_group": "P2_1/m", "property": "effective masses", "method": {"name": "r²SCAN+U without spin–orbit coupling or phonons, as the bare bands' conductivity masses, averaged over each edge's carriers at 300 K", "program": "The DFT code and BoltzTraP2 26.3.1"}, "notes": ["A carrier's mass is the harmonic mean over directions.", "The distance to the next band is the least at one k-point, among the states within 0.1 eV of the edge.", "The moments are held in their order, which a real crystal may have lost at 300 K. Another order, even of nearly the same energy, can halve or double a heavy mass.", "Values are capped at 50 mₑ. A heavier mass is only rough, and the interpolation's noise can make it far too light.", "These masses can depend strongly on the U, and with the same U two codes differed by a quarter in one of our tests. Real carriers in such a crystal may hop as small polarons, which are left out.", "The remaining notes are on the crystal's structure and ground state.", "In our tests on oxides, the gap in r²SCAN with a U missed measured ones by 0.5 eV on average, and was about as often too wide as too narrow.", "r²SCAN+U can choose the wrong magnetic order, or give one to a crystal that really has none."], "caution": "Some of these results are doubtful; see the notes after them.", "values": {"electron_mass_mₑ": 1.5, "electron_masses_by_direction_mₑ": {"along b": 0.52, "along [10−1]": 24, "at 27° from [101]": "over 50"}, "electron_density_of_states_mass_mₑ": 5.2, "effective_density_of_conduction_states_at_300_K_per_cm3": 3e+20, "distance_to_the_next_conduction_band_of_its_spin_eV": 0.0, "hole_mass_mₑ": 9.5, "hole_masses_by_direction_mₑ": {"along b": 3.7, "along a": 24, "along c": "over 50"}, "hole_density_of_states_mass_mₑ": 14, "effective_density_of_valence_states_at_300_K_per_cm3": 1.3e+21, "distance_to_the_next_valence_band_of_its_spin_eV": 0.0}, "structure": {"cell": {"a": 5.138, "b": 6.374, "c": 8.578, "beta": 91.87}, "sites": [["Li", "4f", 0.2078, 0.0222, 0.2951], ["Mn", "2e", 0.7739, 0.25, 0.1595], ["C", "2e", 0.7096, 0.25, 0.4529], ["As", "2e", 0.2982, 0.25, 0.9296], ["O", "2e", 0.185, 0.25, 0.1108], ["O", "2e", 0.4993, 0.25, 0.369], ["O", "2e", 0.6295, 0.25, 0.9507], ["O", "2e", 0.7231, 0.25, 0.5996], ["O", "2e", 0.9269, 0.25, 0.3734], ["O", "4f", 0.1965, 0.0461, 0.8199]], "relaxed_in": "r²SCAN+U (U = 1.7 eV on Mn)", "starting_structure": "a calculated one from the Materials Project"}, "ground_state": {"method": "r²SCAN+U", "program": "dft", "energy_above_hull_meV_per_atom": 39, "magnetic_order": "antiferromagnetic"}, "notes_on_the_results": {"notes": ["Electrons: 0.52 mₑ along b, 23.9 along [10−1] and 740 at 27° from [101], with a harmonic mean of 1.53. Their density-of-states mass, with all bands and valleys, is 5.18 mₑ. At the edge's own wavevector, the next band of its spin lies 0.06 eV higher. Among the states within 0.1 eV of the edge, that vertical distance falls to zero.", "Holes: 3.68 mₑ along b, 24.1 along a and 850 along c, with a harmonic mean of 9.55. Their density-of-states mass, with all bands and valleys, is 14.1 mₑ. Two bands of one spin meet at the edge, to within 5 meV.", "The gap of these bands, 1.44 eV, is well under HSE06's, 2.94, but HSE06 can overstate the gaps of such compounds, so either may be the nearer.", "The magnetic cell is twice as large as the crystal's primitive cell. That folds the bands, so the next band can be the same one, brought from another wavevector."], "on_the_method": {"known_error": "We have no test on magnets or on bands as narrow as its holes', whose masses depend strongly on the functional and the U, and whose real carriers often hop as small polarons."}}, "run_times": {"this_property": ["r²SCAN+U single point with band energies, 6 runs (48 atoms, 72 k-points, spin-polarised): from 54 s (bands at 33 k-points) to 6.6 min (bands at 320 k-points) on 16 vCPUs, summing to 19 min.", "BoltzTraP2, band interpolation and Boltzmann transport (48 atoms, 8 bands, 474 irreducible k-points): 3 s on 4 vCPUs (Intel Xeon).", "Together these used 5.2 vCPU-hours."]}}